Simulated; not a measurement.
{"formula": "GaAlN2", "space_group": "Pmc2_1", "property": "band gap's change with temperature", "method": {"name": "the non-adiabatic theory of Allen, Heine and Cardona, with r²SCAN's electrons and harmonic phonons from displaced atoms in a supercell, and a learned potential's thermal expansion", "program": "VASP 6.6.1, with our DFT code for the Born charges, the electronic permittivity and the expansion's effect on the gap; UPET 0.3.1 for the learned potentials; phonopy 4.13.0 to test the phonons; and our own scripts for the force constants, the longest polar waves, Fröhlich's estimate and the expansion", "known_error": "In our tests on tetrahedral group IV, III–V and II–VI semiconductors, 12 slopes near 300 K were typically 12% off measurement, mostly too gentle, and 15 zero-point shifts 40% off (most against the values in Miglio et al., arXiv:2011.12765), mostly too large in size, but other crystals may err far more: in LiH the method missed nearly all of the gap's measured fall from 0 to 300 K."}, "notes": ["Each shift, and each change of the cell, is from the static crystal, whose atoms are at rest. A band edge's shift is positive upward in energy. The edges' wave vectors are the ground state's, and a real or warm crystal may order its valleys otherwise. Excitons, spin–orbit coupling and the phonons' anharmonicity are left out.", "The thermal expansion is by the quasi-harmonic approximation to first order, in the learned potential PET-OMAD, on a structure that the potential relaxed and DFT didn't. Its strains are put on the cell that is given, and DFT gives their effect on the gap.", "Such potentials' expansions are typically 10 to 20% off measurement, and sometimes far more, and they often err on which axis expands more.", "The phonons were calculated in one supercell, of 96 atoms and with one wave vector for its electrons, and interpolated to a mesh of 26×16×16, with a correction for longer polar waves.", "A broadening of the levels by 20 meV leaves the polar phonons' part of the slope unsure by about 20%, and usually too steep.", "The interpolation has the atoms' dipoles but not their quadrupoles, which overstates the piezoelectric coupling to sound, and can steepen the gap's fall by a few hundredths of a meV/K.", "Fröhlich's binding, αħω, is what the field of the polar phonons alone would give a carrier at its band edge, and is only for comparison. Its mass is the square of the mean of √m over directions and over the edge's bands, a polar phonon's energy from the edge.", "The gap at 300 K is the ground state's gap plus the shift, so it has that gap's error.", "The remaining notes are on the crystal's structure and ground state.", "The gap in r²SCAN is typically 20 to 30% too narrow, by our tests."], "structure": {"cell": {"a": 3.145, "b": 5.438, "c": 5.093}, "sites": [["Ga", "2a", 0, 0.1683, 0], ["Al", "2b", 0.5, 0.3342, 0.4995], ["N", "2a", 0, 0.1734, 0.385], ["N", "2b", 0.5, 0.3404, 0.8712]], "relaxed_in": "r²SCAN", "starting_structure": "an ordered model of a disordered alloy, made by putting other elements into a structure from the Materials Project or the Crystallography Open Database and relaxing it with the learned potential PET-OMat"}, "values": {"slope_at_300_K_meV_per_K": -0.44, "zero_point_shift_meV": -342, "shift_at_300_K_meV": -406, "change_from_0_to_300_K_meV": -64, "band_gap_at_300_K_in_r²SCAN_eV": 3.16, "by_vibrations_at_a_fixed_lattice": {"slope_at_300_K_meV_per_K": -0.35, "zero_point_shift_meV": -280, "shift_at_300_K_meV": -335}, "by_thermal_expansion": {"slope_at_300_K_meV_per_K": -0.09, "zero_point_shift_meV": -62, "shift_at_300_K_meV": -71}, "valence_edge_at_a_fixed_lattice": {"at": "Γ", "slope_at_300_K_meV_per_K": 0.17, "zero_point_shift_meV": 156, "shift_at_300_K_meV": 182}, "conduction_edge_at_a_fixed_lattice": {"at": "Γ", "slope_at_300_K_meV_per_K": -0.18, "zero_point_shift_meV": -124, "shift_at_300_K_meV": -152}, "frohlich_coupling": {"hole": 1.6, "electron": 0.58}, "frohlich_binding_meV": {"hole": 165, "electron": 59}, "frohlich_mass_m_e": {"hole": 2.1, "electron": 0.26}, "mean_electronic_permittivity": 4.8, "mean_static_permittivity": 8.9, "mean_polar_phonon_meV": 100, "mean_phonon_meV": 59, "rms_displacement_along_one_axis_pm": {"N": {"0 K": 4.8, "300 K": 5.9}, "Al": {"0 K": 4.2, "300 K": 5.6}, "Ga": {"0 K": 3.5, "300 K": 5.6}}, "volume_change_in_a_learned_potential_percent": {"0 K": 0.79, "300 K": 0.92}, "axes_change_at_300_K_in_a_learned_potential_percent": {"a": 0.25, "b": 0.33, "c": 0.33}}, "measured": ["Measured on Al0.5Ga0.5N (alloy, P63mc): electronic permittivity 4.4 (film, in the basal plane, infrared ellipsometry)."], "ground_state": {"method": "r²SCAN", "program": "our DFT code", "energy_above_hull_meV_per_atom": 3, "band_gap_eV": 3.56, "magnetic_order": "none"}, "notes_on_the_results": {"notes": ["A second learned potential, PET-MAD, gives its own expansion, likewise of a structure that it relaxed, which moves the gap by −60 meV at 0 K and −70 meV at 300 K, with a slope of −0.084 meV/K.", "Halving that mesh moves the shifts at 0 and 300 K by 12 and 11 meV, and the slope by 0.00 meV/K.", "In VASP's runs for the vibrations, the gap between the wave vectors of the ground state's edges is 3.57 eV before any shift."]}, "run_times": {"this_property": ["Our DFT code, r²SCAN single point, 8 runs (8 atoms): from 5 s (108 k-points) to 10 s (450 k-points) on 4 vCPUs (AMD EPYC), summing to 71 s.", "Our DFT code, r²SCAN DFPT permittivity and Born charges with their ground state (8 atoms, 108 k-points, 108-point k-mesh for the density and further k-points of its own for the field's response): 13 s on 4 vCPUs (AMD EPYC).", "The learned potential PET-OMAD, relaxation, and quasi-harmonic phonons in supercells (8-atom unit cell): 79 s on 4 vCPUs (AMD EPYC).", "Our DFT code, r²SCAN single point with band energies, 7 runs (8 atoms, bands at 68 k-points): from 8 s to 9 s (both of those: 108 k-points) on 4 vCPUs (AMD EPYC), summing to 57 s.", "The learned potential PET-MAD, relaxation, and quasi-harmonic phonons in supercells (8-atom unit cell): 1.9 min on 4 vCPUs (AMD EPYC)."]}}